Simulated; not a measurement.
{"fragment": "SiH2I", "formula": "SiH2I", "covered_by": "iPr-dad*, 1 in the cell, or 0.6 a nm²", "abbreviations": {"iPr-dad": "1,4-diisopropyl-1,4-diazabutadiene, C8H16N2"}, "face": "NiSi(111)", "about": "Part of a network of reactions for the thermal atomic layer deposition of NiSi on itself. The slab was cut from the crystal at rev-vdW-DF2's lattice (a = 5.156, b = 3.364, c = 5.600 Å), and is 8.2 Å thick, with its lowest 57% of atoms held and Ni and Si outermost. In rev-vdW-DF2 it had the lowest surface energy, by only 1 to 3%, of 39 endings of 9 low-index faces that aren't polar, each in its smallest cell, at chemical potentials midway between those of the film's equilibria with its two neighbouring solids. In rev-vdW-DF2's tests of this slab with Cl, CO and an adatom, a finer k-mesh than the energies' moved an energy of adsorption by up to 0.01 eV (0.8%), a wider cell (where the site was the same) by 0.009 eV (0.7%), and more held layers by 0.03 eV (2.3%), where the percentages are of those energies' mean size.", "method": "Plane-wave PAW DFT in our DFT code. rev-vdW-DF2 made the structures and vibrations, from starts that learned potentials proposed, and r²SCAN+rVV10, optB88-vdW and RPBE are single points on those structures. optB88-vdW is close kin to rev-vdW-DF2, so their agreement shows little. RPBE has no dispersion, so it binds large fragments too weakly, to the slab and to each other. A star marks what is adsorbed. Energies are electronic, with no zero-point energy unless they say so. PET-MAD ran with D3 dispersion. The slab is Ni56Si64, with its lowest 68 atoms held, in a cell of 1.54 nm² by 25 Å, with a dipole correction. Its k-mesh is 2×2 shifted for structures and 3×3 shifted for energies, which are extrapolated from a Gaussian smearing of 0.2 eV. Each energy had a search for lower electronic states. rev-vdW-DF2's also tested for a magnet, and the other methods have spin only where it found one. In a bond or a structure the slab's atoms are marked (s) and the layer's (l), and z is from the slab's highest atom under the layer alone. Atoms count as bonded within 1.22 times the sum of their covalent radii plus 0.1 Å, and hollows of different stacking aren't told apart. Wavenumbers are with the slab held still, so by the reduced mass the stretch of a bond to one of its atoms is too low, by up to about half where that atom is much the lighter. The layer is held still too, so the stretch of a heavy atom's bond to one of its light atoms can be several times too low. The layer's copies are spectators, and whatever the equation names is added to them. Every structure has that same count, which stay whole on the slab but are arranged anew, and its energy is taken against the layer alone, as its own search arranged it, which needn't be the lowest way. What is added can squeeze the spectators into the rest of a small cell, which can cost more than on a wide face at this coverage. Only a metal atom that is added, bare or in a complex, may bond to spectators, and not if one of its ligands is their like. Any other bond to one counts as another species, and so as another step. Whether such a layer would form, or last at a process's temperature, isn't tested here.", "the_layer_alone_in_rev-vdW-DF2": {"copies_by_their_bonds": {"C to 1 Si; N to 1 Si (×2)": 1}}, "known_errors": ["Against 9 binding energies of H, O and small molecules on Ru, Rh and Ir, derived from measurements, the mean absolute error was 0.33 eV (29% of the mean size) in rev-vdW-DF2, 0.49 (43%) in r²SCAN+rVV10, 0.33 (29%) in optB88-vdW and 0.29 (25%) in RPBE. In rev-vdW-DF2, all of them were too strong. RPBE's error is mostly that of NH₃ and two alkanes, which it binds too weakly or not at all. In rev-vdW-DF2, 7 differences between them of over 0.2 eV (0.61 on average) were 25% off, and 100% had the right sign. So rev-vdW-DF2 missed our pass mark (0.2 eV and 25%, with differences under 50% off and 85% right in sign). Trends between faces are barely tested. No measured case had a halogen, a precursor or a large ligand, or was on Mo or a compound.", "That check is of clean faces. Among spectators only two values were checked, water's binding among O on Ru and CO's barrier to burning among O on Rh (with 0.44 of a layer, against the measured 0.5), and the mean absolute error was 0.18 eV (20% of the mean size) in rev-vdW-DF2, 0.33 (37%) in r²SCAN+rVV10, 0.18 (21%) in optB88-vdW and 0.27 (30%) in RPBE. These are too few for a pass.", "A lower arrangement may exist. A fragment that is no step's reactant has seldom had such a start.", "Of 161 random states and tops on covered faces, a search twice as long from another seed found one lower by over 0.1 eV for 29 (18%), by 1.12 eV at most, and only a higher one for 25. It found one for 1 of the 2 that had none.", "In 14 random cases with no spin in the narrower cells, VASP's r²SCAN+rVV10 gave the saddles' heights over their two ends within 0.008 eV of this program's on average (1.0% of their mean size), and 0.04 eV at worst."], "search": "The learned potential PET-MAD relaxed 64 starts, and then 32 changes to the lowest. Some were set aside, as it broke up (9 starts). Another learned potential relaxed the lowest again. DFT relaxed 4 of the proposed structures.", "reaction": "SiH4(g) + HI(g) → SiH2I* + 1.5 H2(g)", "its_energy_eV": {"covered": {"rev-vdW-DF2": -1.91, "r²SCAN+rVV10": -2.03, "optB88-vdW": -1.98, "RPBE": -1.16, "range": "0.87 eV, 49% of their mean size (0.12 eV without RPBE)", "signs": "agree"}, "clean": {"rev-vdW-DF2": -1.83, "r²SCAN+rVV10": -1.95, "optB88-vdW": -1.88, "RPBE": -1.16}}, "rise_from_the_clean_face_eV": {"rev-vdW-DF2": -0.07, "r²SCAN+rVV10": -0.08, "optB88-vdW": -0.1, "RPBE": 0.01, "range": "0.11 eV, of values near zero (0.03 eV without RPBE)", "signs": "too near zero to tell"}, "in_rev-vdW-DF2": {"bonded": "Si to 1 Si", "bonded_on_the_clean_face": "Si to 1 Si", "bonds_to_the_slab_Å": {"Si1–Si(s)": [2.34]}, "own_bonds_Å": {"Si1–H2": 1.5, "Si1–H3": 1.5, "Si1–I4": 2.51}, "bader_charge_e": -0.19, "bader_charges_e": {"Si1": 1.61, "H2": -0.64, "H3": -0.64, "I4": -0.52}, "work_function_eV": {"the_layer_alone": 3.88, "with_it": 4.07}, "wavenumbers_cm-1": "12 29 59 90 267 323 401 603 690 880 2121 2138", "to_the_nearest_spectators_Å": ["H3–H(l) 2.66"], "structure_Å": "Si1 0.00 0.00 2.25; H2 -1.43 0.28 2.60; H3 0.49 -1.11 3.14; I4 1.26 2.04 3.01; Si(s) 0.40 -0.41 -0.02; H(l) 2.57 -2.73 3.46"}, "notes": ["Some of the clean face's values are from a cell of another width."], "run_times": ["a search for a fragment's layers with the learned potential PET-MAD (276 atoms): 7,691 s on 16 vCPUs (AMD EPYC).", "anneals by molecular dynamics, and relaxations with a learned potential, and not DFT (146 atoms): 81 s on one shared H100.", "relaxations with a learned potential, and not DFT, 2 runs (146 to 150 atoms): 1 to 2 s each on one shared H100.", "rev-vdW-DF2 relaxation of a slab in our DFT code, 8 runs (146 to 150 atoms): 185 to 655 s each on 16 vCPUs (AMD EPYC, Intel Xeon).", "rev-vdW-DF2 single point on a slab in our DFT code, with a search for lower electronic states, 4 runs (146 to 150 atoms): 151 to 1,189 s each on 16 vCPUs (AMD EPYC, Intel Xeon).", "a search for a fragment's poses with the learned potential PET-MAD (124 atoms): 361 s on 16 vCPUs (Intel Xeon).", "a search for a fragment's poses among spectators with the learned potential PET-MAD (150 atoms): 506 s on 16 vCPUs (AMD EPYC).", "r²SCAN+rVV10 single point on a slab in our DFT code, with a search for lower electronic states, 2 runs (146 to 150 atoms): 288 to 310 s each on 16 vCPUs (AMD EPYC).", "optB88-vdW single point on a slab in our DFT code, with a search for lower electronic states, 2 runs (146 to 150 atoms): 261 to 265 s each on 16 vCPUs (Intel Xeon).", "RPBE single point on a slab in our DFT code, with a search for lower electronic states, 2 runs (146 to 150 atoms): 93 to 95 s each on 16 vCPUs (AMD EPYC).", "rev-vdW-DF2 force constants of an adsorbate by finite differences in our DFT code (150 atoms): 2,043 s on 16 vCPUs (Intel Xeon)."]}